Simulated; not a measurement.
{"formula": "Hf2RhIr", "space_group": "Cmcm", "property": "orbital make-up of the electronic states", "method": {"name": "r²SCAN, with Löwdin's projections of the states", "program": "our DFT code", "known_error": "In our tests on 61 crystals, our DFT code and VASP agreed within 0.05 eV on a centre and 1 point on a share nine times in ten, but another choice of orbitals often changes a share by 10 to 60% of itself, and typically moves a centre by 0.1 eV, or by 0.3 for an early metal's d and 0.7 for a metal's p."}, "notes": ["Our DFT code projects the states on free atoms' orbitals, made orthogonal by Löwdin's method, and our own script averages over energy, so counts and shares are approximate.", "A shell's centre is the mean energy of the middle 80% of its filled states, over all its element's atoms, and its marks are the means around their 10% and 90% points. Its count includes its share of the bonds, so a formally empty shell has one too.", "Energies are from the Fermi level, and states are counted down to −12 eV, or −17 for Hf 5d. A shell may have gaps between its marks, so its centre is a mean and needn't be a level. Weight in a distant band can pull a mark far out, and the centre too.", "Densities of states are of both spins, and are converged to about 5%, except beside narrow peaks and in dips. Those at the Fermi level are averaged over about 0.1 eV, so beside a steep edge they take in its tail.", "The rest of the states lies in shells that aren't named, such as most elements' outer s, or in no orbital, as between the atoms. Most metals' empty p shells aren't projected on, so their neighbours' counts and shares take in part of that weight.", "These states are calculated without spin–orbit coupling, which would split Hf 5d and Ir 5d."], "structure": {"cell": {"a": 3.308, "b": 19.48, "c": 4.384}, "sites": [["Hf", "4c", 0, 0.0608, 0.25], ["Hf", "4c", 0, 0.8061, 0.25], ["Rh", "4c", 0, 0.6685, 0.25], ["Ir", "4c", 0, 0.4423, 0.25]], "relaxed_in": "r²SCAN", "starting_structure": "a calculated one from the Open Quantum Materials Database"}, "values": {"filled_shells": {"Hf 5d": {"electrons_per_atom": 2.9, "centre_eV": -3.11, "lower_mark_eV": -5.3, "upper_mark_eV": -0.7}, "Rh 4d": {"electrons_per_atom": 8.3, "centre_eV": -3.22, "lower_mark_eV": -4.6, "upper_mark_eV": -1.8}, "Ir 5d": {"electrons_per_atom": 7.9, "centre_eV": -3.4, "lower_mark_eV": -5.2, "upper_mark_eV": -1.6}}, "states_at_the_fermi_level_per_eV_per_atom": 0.32, "mean_states_per_eV_per_atom_in_ranges_from_the_fermi_level": {"−1.5 to 0 eV": 0.5, "−0.3 to 0 eV": 0.46, "0 to 0.3 eV": 0.26, "0 to 1.5 eV": 0.64}, "shares_at_the_fermi_level_percent": {"Hf 5d": 36, "Ir 5d": 23, "Rh 4d": 13, "the rest": 28}, "states_at_the_fermi_level_per_eV_per_atom_of_its_element": {"Hf 5d": 0.23, "Rh 4d": 0.16, "Ir 5d": 0.29}}, "ground_state": {"method": "r²SCAN", "program": "our DFT code", "energy_above_hull_meV_per_atom": 43, "magnetic_order": "none"}, "notes_on_the_results": {"notes": ["Within 1.5 eV of the Fermi level the density of states, per eV and atom and averaged over about 0.1 eV, is highest (1.06) at the upper end of that range. Within 1.5 eV of the Fermi level it is lowest (0.25) at +0.25 eV.", "The remaining notes are on the crystal's structure and ground state.", "The crystal lies 43 meV per atom above another structure of this formula, one from OQMD in space group Cmcm too but with its atoms arranged differently."]}, "run_times": {"this_property": ["Our DFT code, r²SCAN single point with density of states (8 atoms, 968 k-points, 6,000-point k-mesh for the density of states): 1.7 min on 16 vCPUs (Intel Xeon)."]}}